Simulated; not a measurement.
{"material": "amorphous Zn₄₉Ga₃₄In₁₇ oxide", "family": "amorphous oxide semiconductors", "design": {"base": "Zn", "second": "Ga", "second_percent": 34, "third": "In", "third_percent": 17, "fourth": null, "fourth_percent": 0}, "nominal_atomic_percent": {"Ga": 15.08, "In": 7.54, "O": 55.65, "Zn": 21.73}, "method": "One cell of this glass, which learned potentials quenched from the melt and DFT then relaxed. One cell's values scatter about the glass's. Springs kept the hot anions from pairing. So fast a quench leaves more disorder than a real glass has, and the composition may really crystallise or unmix. VASP then calculated the cells in r²SCAN+rVV10 at one k-point, without spin. A cell counts as relaxed if no force is over 0.15 eV/Å. A learned potential proposes how the ions follow a strain or a field, and directions in which it slides are pinned. That can leave one cell's modulus a fifth too high. The moduli are Voigt's averages, an upper bound. Neighbours are counted within 1.32 times the cation's usual distance to its three nearest anions, and their means are over the cations. The mean bond length averages each kind of bond's median. The formation energy is from the elements' crystals and molecules, whose runs had their own cutoff and k-meshes, with no correction. The electrons' responses are plain r²SCAN's. ε∞ is from our DFT code, by perturbation theory on a 3×3×3 mesh, with the cells as VASP had relaxed them. The ions' part of κ is VASP's, with Born charges from a finite field at one k-point. The spectrum is VASP's, of independent electrons on a 3×3×3 mesh, with the empty bands raised by HSE06's shift. Tauc's line is fitted where α is 30,000 to 200,000 per cm, and no gap is given where it ends well below the cells' lowest transitions. The index is at 633 nm, from our DFT code's ε∞, with that spectrum's dispersion.", "check_against_measurements": {"summary": "Against measurements on dense films and bulk glasses of oxides and oxynitrides, this method's mean error, and its root-mean-square error in a change, were: density 1% low and 5% (45 cases); Young's modulus 18% low and 21% (29 cases); index 1% high and 3% (34 cases); dielectric constant κ 3% low and 37% (76 cases); Tauc gap 13% low and 23% (31 cases, and 1 with no value). Over amorphous materials of all sorts, they were 1% high and 2% for 50 bond lengths, and 1% high and 13% for 53 coordination numbers. No formation energy or thermal conductivity was compared. Those cases had ε∞ from VASP's finite field at one k-point, so the index and κ with our DFT code's ε∞ haven't been compared with measurements.", "properties": {"density": {"bar": "met", "least_change_taken_as_resolved": "12%"}, "Young's modulus": {"bar": "missed, with an error in a change of 21% (23% among films), against a bar of 11% and 64% for predicting no change", "least_change_taken_as_resolved": "26%"}, "refractive index": {"bar": "missed, with an error in a change of 4.1% among films, against a bar of 3.5% and 19% for predicting no change", "least_change_taken_as_resolved": "7%"}, "dielectric constant κ": {"bar": "missed, with an error in a change of 37% (45% among films), against a bar of 15% and 90% for predicting no change", "least_change_taken_as_resolved": "57%"}, "mean bond length": {"bar": "missed, with an error in a change of 2.7% among films, against a bar of 2% and 22% for predicting no change", "least_change_taken_as_resolved": "4%"}, "mean coordination number": {"bar": "missed, with an error in a change of 13% (15% among films), against a bar of 10% and 69% for predicting no change", "least_change_taken_as_resolved": "17%"}}}, "atoms_in_the_cell": {"Ga": 16, "In": 8, "O": 58, "Zn": 22}, "density_g_per_cm3": 5.796, "youngs_modulus_gpa": 111.092, "mean_coordination": 4.696, "mean_bond_length_angstrom": 2.002, "formation_energy_ev_per_atom": -1.768, "static_dielectric_constant": 12.166, "refractive_index": 2.072, "bulk_modulus_gpa": 115.899, "shear_modulus_gpa": 41.445, "electronic_dielectric_constant": 4.085, "hse06_gap_between_levels_at_gamma_ev": 2.414, "failures": [], "structure_from_the_learned_potential": {"cubic_cell_side_angstrom": 10.81, "positions_angstrom": {"Ga": [[1.966, 5.954, 9.972], [6.994, 10.805, 6.972], [8.544, 4.491, 3.255], [3.783, 7.966, 8.018], [0.83, 4.594, 3.532], [6.122, 5.811, 1.277], [7.132, 9.075, 4.627], [4.491, 9.113, 3.176], [4.772, 6.842, 5.364], [6.331, 8.324, 10.001], [10.345, 7.715, 0.485], [6.989, 7.392, 7.382], [9.367, 7.342, 3.337], [7.422, 0.665, 0.455], [3.372, 6.366, 2.485], [0.746, 0.78, 4.042]], "In": [[9.855, 6.308, 8.614], [4.062, 0.216, 8.778], [7.99, 1.237, 3.554], [1.532, 5.893, 6.266], [1.634, 1.54, 10.6], [1.242, 9.352, 9.081], [9.116, 10.116, 8.882], [4.434, 4.645, 7.695]], "O": [[8.112, 1.002, 8.002], [0.936, 5.451, 8.297], [6.283, 7.886, 5.727], [3.169, 4.545, 9.363], [4.746, 7.198, 3.585], [0.522, 8.948, 1.357], [8.881, 7.576, 1.585], [10.171, 4.188, 2.42], [5.076, 9.062, 8.925], [2.94, 8.254, 2.368], [2.376, 1.644, 8.551], [4.243, 9.786, 4.889], [10.608, 2.62, 7.472], [4.206, 2.287, 4.251], [2.453, 7.604, 9.288], [7.621, 4.823, 1.733], [2.694, 5.726, 0.881], [8.0, 3.29, 4.6], [5.248, 5.017, 5.542], [8.137, 2.141, 10.388], [0.186, 6.124, 10.737], [5.997, 7.572, 0.84], [1.453, 2.767, 3.743], [0.904, 9.635, 4.54], [6.367, 9.375, 3.002], [6.615, 1.754, 1.882], [10.809, 4.605, 5.274], [10.768, 10.11, 7.474], [6.333, 3.735, 7.861], [5.634, 1.03, 10.137], [1.856, 0.945, 5.61], [5.178, 6.64, 7.802], [7.473, 7.103, 9.196], [0.437, 3.15, 10.241], [10.144, 8.281, 9.504], [5.853, 4.622, 10.605], [1.188, 0.607, 2.185], [2.549, 5.311, 3.865], [10.617, 7.219, 6.612], [7.557, 9.735, 10.505], [8.941, 8.774, 4.453], [8.061, 5.823, 7.029], [3.157, 7.246, 6.254], [0.252, 6.686, 3.489], [10.682, 0.16, 10.125], [8.293, 6.072, 4.137], [6.998, 0.124, 5.095], [9.848, 1.265, 4.531], [3.961, 10.733, 2.248], [8.974, 4.631, 9.588], [2.686, 4.096, 6.661], [3.29, 2.395, 0.902], [2.843, 9.627, 7.606], [5.341, 0.807, 7.167], [7.787, 9.176, 7.404], [8.606, 0.051, 1.867], [2.624, 10.449, 10.336], [4.78, 4.955, 2.228]], "Zn": [[9.585, 2.731, 9.124], [4.472, 4.176, 3.959], [1.181, 8.318, 3.179], [10.204, 4.426, 0.48], [2.565, 2.734, 5.382], [2.435, 9.836, 1.324], [4.86, 0.753, 5.195], [10.348, 9.043, 5.875], [1.538, 3.535, 8.38], [7.068, 3.321, 0.685], [3.876, 4.193, 0.395], [2.516, 9.793, 5.698], [9.965, 2.836, 5.673], [9.454, 5.992, 5.682], [2.901, 1.807, 2.731], [7.136, 5.092, 9.176], [0.903, 1.008, 7.328], [10.405, 10.689, 1.255], [7.042, 4.354, 6.052], [6.649, 2.085, 8.806], [7.508, 8.895, 1.591], [4.823, 1.154, 1.091]]}}, "structure_relaxed_by_dft": {"cubic_cell_side_angstrom": 10.803, "positions_angstrom": {"Ga": [[1.962, 5.934, 9.962], [6.988, 0.002, 6.98], [8.532, 4.48, 3.256], [3.787, 7.962, 8.016], [0.825, 4.592, 3.523], [6.113, 5.822, 1.282], [7.125, 9.08, 4.632], [4.49, 9.114, 3.175], [4.778, 6.838, 5.347], [6.334, 8.329, 9.992], [10.335, 7.7, 0.479], [6.993, 7.382, 7.385], [9.344, 7.339, 3.328], [7.426, 0.673, 0.454], [3.371, 6.358, 2.483], [0.744, 0.786, 4.026]], "In": [[9.849, 6.301, 8.6], [4.057, 0.219, 8.778], [7.971, 1.236, 3.554], [1.535, 5.886, 6.25], [1.628, 1.539, 10.604], [1.245, 9.342, 9.081], [9.118, 10.108, 8.873], [4.433, 4.643, 7.687]], "O": [[8.121, 1.009, 8.008], [0.935, 5.45, 8.279], [6.283, 7.88, 5.729], [3.172, 4.535, 9.351], [4.772, 7.192, 3.561], [0.522, 8.932, 1.359], [8.858, 7.563, 1.571], [10.157, 4.157, 2.413], [5.081, 9.076, 8.91], [2.934, 8.245, 2.371], [2.374, 1.642, 8.551], [4.248, 9.774, 4.897], [10.596, 2.614, 7.464], [4.213, 2.29, 4.253], [2.453, 7.594, 9.286], [7.621, 4.832, 1.727], [2.678, 5.71, 0.888], [7.997, 3.275, 4.614], [5.25, 5.012, 5.547], [8.137, 2.154, 10.39], [0.182, 6.105, 10.729], [5.966, 7.59, 0.843], [1.463, 2.77, 3.735], [0.908, 9.633, 4.527], [6.367, 9.4, 2.999], [6.612, 1.759, 1.89], [10.798, 4.597, 5.27], [10.764, 10.104, 7.47], [6.326, 3.735, 7.858], [5.635, 1.022, 10.135], [1.854, 0.946, 5.601], [5.188, 6.633, 7.824], [7.49, 7.099, 9.208], [0.44, 3.148, 10.235], [10.144, 8.275, 9.489], [5.839, 4.632, 10.596], [1.187, 0.615, 2.158], [2.545, 5.33, 3.886], [10.621, 7.218, 6.594], [7.559, 9.737, 10.49], [8.94, 8.777, 4.448], [8.071, 5.815, 7.032], [3.168, 7.234, 6.256], [0.238, 6.662, 3.466], [10.673, 0.16, 10.122], [8.268, 6.068, 4.137], [6.989, 0.139, 5.103], [9.831, 1.257, 4.514], [3.95, 10.736, 2.254], [8.975, 4.623, 9.572], [2.688, 4.095, 6.656], [3.289, 2.39, 0.898], [2.837, 9.624, 7.605], [5.335, 0.824, 7.178], [7.793, 9.17, 7.402], [8.6, 0.051, 1.876], [2.623, 10.443, 10.333], [4.772, 4.934, 2.226]], "Zn": [[9.577, 2.719, 9.118], [4.475, 4.177, 3.964], [1.178, 8.299, 3.185], [10.174, 4.413, 0.475], [2.571, 2.729, 5.386], [2.427, 9.821, 1.322], [4.867, 0.757, 5.198], [10.343, 9.048, 5.872], [1.531, 3.533, 8.367], [7.052, 3.33, 0.686], [3.875, 4.183, 0.391], [2.515, 9.793, 5.697], [9.948, 2.824, 5.668], [9.447, 5.996, 5.667], [2.911, 1.812, 2.733], [7.133, 5.095, 9.18], [0.906, 1.004, 7.322], [10.389, 10.673, 1.26], [7.044, 4.338, 6.055], [6.643, 2.09, 8.8], [7.506, 8.904, 1.591], [4.826, 1.152, 1.094]]}}, "run_times": ["r²SCAN response to a field in our DFT code, 4 runs (97 to 104 atoms): 26 to 30 s each on one H100."]}